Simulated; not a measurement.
{"formula": "LaMg2CuAu4", "space_group": "R-3m", "property": "Bader charges", "method": {"name": "r²SCAN, with Bader's analysis of the density", "program": "our DFT code", "known_error": "In our tests on over 100 crystals, our DFT code's and VASP's mean charges of an element differed by 0.01 e in the median, and by about 0.3 e at most, in perchlorates, where our DFT code's match a calculation with all the electrons."}, "notes": ["Sites are numbered by element in the order of the structure's list, and are given only where an element's atoms differ by 0.05 e or more.", "A Bader charge is not an oxidation state: in a salt it's usually smaller, and in an alloy it also counts how the atoms share the space.", "Our own script averages the atoms' charges, and gives any maximum of the density on a bond between two like atoms of a non-metal or metalloid to those atoms.", "Electrons between the atoms, as in an electride, count as an atom's unless the density has a maximum there.", "The values leave out spin–orbit coupling."], "structure": {"cell": {"a": 4.516, "c": 26.897}, "sites": [["La", "3a", 0, 0, 0], ["Mg", "6c", 0, 0, 0.2328], ["Cu", "3b", 0, 0, 0.5], ["Au", "6c", 0, 0, 0.1304], ["Au", "6c", 0, 0, 0.4014]], "relaxed_in": "r²SCAN", "starting_structure": "a calculated one from the Alexandria database"}, "values": {"mean_charges_e": {"La": 1.69, "Mg": 1.59, "Cu": 0.21, "Au": -1.27}, "charges_of_unlike_sites_e": {"Au1": -1.07, "Au2": -1.47}, "mean_basin_volumes_Å3": {"La": 22.6, "Mg": 6.0, "Cu": 12.5, "Au": 27.8}}, "ground_state": {"method": "r²SCAN", "program": "our DFT code", "energy_above_hull_meV_per_atom": 97, "magnetic_order": "none"}, "run_times": {"this_property": ["Our DFT code, r²SCAN single point with Bader charges (8 atoms, 722 k-points): 28 s on 4 vCPUs (AMD EPYC)."]}}